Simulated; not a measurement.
{"formula": "Li2Mg3Cl8", "space_group": "C2/m", "property": "Bader charges", "method": {"name": "r²SCAN, with Bader's analysis of the density", "program": "our DFT code", "known_error": "In our tests on over 100 crystals, our DFT code's and VASP's mean charges of an element differed by 0.01 e in the median, and by about 0.3 e at most, in perchlorates, where our DFT code's match a calculation with all the electrons."}, "notes": ["A Bader charge is not an oxidation state: in a salt it's usually smaller, and in an alloy it also counts how the atoms share the space.", "Our own script averages the atoms' charges, and gives any maximum of the density on a bond between two like atoms of a non-metal or metalloid to those atoms.", "The remaining notes are on the crystal's structure and ground state.", "The gap of a halide in r²SCAN is typically 25 to 35% too narrow, by our tests."], "values": {"mean_charges_e": {"Li": 0.92, "Mg": 1.74, "Cl": -0.88}, "mean_basin_volumes_Å3": {"Li": 3.9, "Mg": 5.5, "Cl": 31.4}}, "structure": {"cell": {"a": 12.055, "b": 7.237, "c": 6.348, "beta": 95.58}, "sites": [["Li", "4i", 0.2871, 0, 0.9385], ["Mg", "2a", 0, 0, 0], ["Mg", "4h", 0, 0.2553, 0.5], ["Cl", "4i", 0.1111, 0, 0.3482], ["Cl", "4i", 0.3841, 0, 0.6302], ["Cl", "8j", 0.123, 0.2361, 0.8504]], "relaxed_in": "r²SCAN", "starting_structure": "a calculated one from the Alexandria database"}, "ground_state": {"method": "r²SCAN", "program": "our DFT code", "energy_above_hull_meV_per_atom": 14, "magnetic_order": "none"}, "run_times": {"this_property": ["Our DFT code, r²SCAN single point with Bader charges (13 atoms, 144 k-points): 22 s on 4 vCPUs (Intel Xeon)."]}}